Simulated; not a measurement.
{"formula": "KAu(IO3)4", "space_group": "P1", "property": "orbital make-up of the electronic states", "method": {"name": "r²SCAN, with Löwdin's projections of the states", "program": "our DFT code", "known_error": "In our tests on 61 crystals, our DFT code and VASP agreed within 0.05 eV on a centre and 1 point on a share nine times in ten, but another choice of orbitals often changes a share by 10 to 60% of itself, and typically moves a centre by 0.1 eV, or by 0.3 for an early metal's d and 0.7 for a metal's p."}, "notes": ["Our DFT code projects the states on free atoms' orbitals, made orthogonal by Löwdin's method, and our own script averages over energy, so counts and shares are approximate.", "A shell's centre is the mean energy of the middle 80% of its filled states, over all its element's atoms, and its marks are the means around their 10% and 90% points. Its count includes its share of the bonds, so a formally empty shell has one too.", "What a shell has below the lowest energy that is counted, as in the 2s bands of N, O and F, is left out, so its count can be short.", "Energies are from the valence-band top, and states are counted down to −12 eV, or −17 for K 3p. A shell may have gaps between its marks, so its centre is a mean and needn't be a level. Weight in a distant band can pull a mark far out, and the centre too.", "The shares of the highest filled and the lowest empty state are means over any states that are degenerate with them. Those within 0.3 eV can differ, since a flatter band nearby can outweigh that state.", "The rest of the states lies in shells that aren't named, such as most elements' outer s, or in no orbital, as between the atoms. Most metals' empty p shells aren't projected on, so their neighbours' counts and shares take in part of that weight.", "These states are calculated without spin–orbit coupling, which would split Au 5d and I 5p.", "The remaining notes are on the crystal's structure and ground state.", "In our tests on compounds of Rh, Ir, Pd, Pt or Au with oxygen or a halogen, the gap in r²SCAN was typically 30 to 50% narrower than HSE06's, which may itself be too wide."], "structure": {"cell": {"a": 5.745, "b": 7.258, "c": 8.151, "alpha": 105.17, "beta": 93.59, "gamma": 112.18}, "sites": [["K", "1a", 0.0011, 0.0013, 0.0015], ["Au", "1a", 0.223, 0.9982, 0.4874], ["I", "1a", 0.3102, 0.6874, 0.699], ["I", "1a", 0.3171, 0.6434, 0.1785], ["I", "1a", 0.6206, 0.3458, 0.8588], ["I", "1a", 0.6921, 0.3085, 0.3505], ["O", "1a", 0.0327, 0.4028, 0.1152], ["O", "1a", 0.075, 0.7651, 0.5874], ["O", "1a", 0.1213, 0.8012, 0.2496], ["O", "1a", 0.1604, 0.6825, 0.8866], ["O", "1a", 0.2918, 0.2016, 0.7205], ["O", "1a", 0.3491, 0.231, 0.3839], ["O", "1a", 0.4494, 0.6528, 0.388], ["O", "1a", 0.4902, 0.3293, 0.0536], ["O", "1a", 0.5697, 0.9425, 0.7758], ["O", "1a", 0.6293, 0.5988, 0.8675], ["O", "1a", 0.6758, 0.0567, 0.2336], ["O", "1a", 0.8312, 0.3303, 0.564]], "relaxed_in": "r²SCAN", "starting_structure": "a calculated one from the Materials Project"}, "values": {"filled_shells": {"K 3p": {"electrons_per_atom": 6.0, "centre_eV": -10.49, "lower_mark_eV": -10.8, "upper_mark_eV": -10.3}, "Au 5d": {"electrons_per_atom": 8.8, "centre_eV": -3.39, "lower_mark_eV": -6.3, "upper_mark_eV": -0.8}, "I 5p": {"electrons_per_atom": 2.3, "centre_eV": -4.83, "lower_mark_eV": -7.5, "upper_mark_eV": -2.0}, "O 2p": {"electrons_per_atom": 4.9, "centre_eV": -2.22, "lower_mark_eV": -5.8, "upper_mark_eV": -0.4}}, "shares_within_0.3_eV_of_the_valence_band_top_percent": {"O 2p": 79, "Au 5d": 10, "I 5p": 4, "the rest": 7}, "shares_within_0.3_eV_of_the_conduction_band_bottom_percent": {"O 2p": 46, "Au 5d": 35, "I 5p": 10, "the rest": 9}, "shares_of_the_highest_filled_state_percent": {"O 2p": 79, "Au 5d": 10, "I 5p": 4, "the rest": 7}, "shares_of_the_lowest_empty_state_percent": {"O 2p": 44, "Au 5d": 33, "I 5p": 13, "the rest": 10}}, "ground_state": {"method": "r²SCAN", "program": "our DFT code", "energy_above_hull_meV_per_atom": 0, "magnetic_order": "none"}, "notes_on_the_results": {"notes": ["The highest energy at which K 3p holds most of the states is −10.29 eV, with no empty range between that and the next filled states."]}, "run_times": {"this_property": ["Our DFT code, r²SCAN single point with density of states (18 atoms, 80 k-points, 693-point k-mesh for the density of states): 1.9 min on 16 vCPUs (AMD EPYC)."]}}